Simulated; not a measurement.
{"formula": "Si3N4", "space_group": "P31c", "property": "a dopant's or impurity's charge states, levels and formation energy", "of": {"defect": "Mn on Si's site", "site": ["Si", "6c", 0.082, 0.5124, 0]}, "series": ["Guests on Si's site in Si3N4 (P31c)", "Mn on Si's site in different crystals"], "results": {"r²SCAN": {"method": {"name": "r²SCAN supercell at one k-point, searched from several starting structures in PBEsol, corrected for its size, and set against HSE06's band edges, with the energies of the states that are stable or nearly so from a larger supercell of 168 atoms", "program": "VASP 6.6.1 for the supercells and the alignment of the band edges, and our DFT code for the host's permittivities, gap in HSE06 and competing phases, with our own scripts for the search, the relaxations and the size correction", "known_error": "As it's run here, against 45 measured levels of 3d metals on a site (19 in Si or Ge), this method was 0.21 eV off on average, or 17% of the gap (101% at worst), and mostly too high, where guessing mid-gap is 24% off. Any that it didn't find in the gap (8) count as at its edge. That missed our pass mark, since it often mistook the change from one guest to another. As it's run here, 30 levels of 3d metals were 0.19 eV from measured ones on average, or 22% of their mean depth, and mostly too high. Any that it didn't find in the gap (1) count as at its edge. The tests of the method as it's run here weren't blind: the calculation, and our rules for which values count, were refined after results on those cases had been seen, though nothing was fitted to them. With earlier builds and no larger supercell, a blind test passed our mark on 28 levels of Ti to Cu, nearly all in tetrahedral semiconductors, whose depths were 0.18 eV from measured ones on average (21% of the mean depth), though both in gaps of over 3.5 eV were 0.8 eV too high. Formation energies were checked only for 8 interstitial 3d metals in Si, and were 0.43 eV (16%) from measured ones on average, and mostly too low.", "formation_energies": "They are VASP's, all lowered by 0.08 eV, which is our DFT code's difference from it on single points at a charge of −1, each with its own elements. That is because VASP's PAW files here are lighter."}, "values": {"host_band_gap_in_HSE06_eV": 6.13, "stable_charges": [1, 0, -1, -2], "further_charges_may_be_stable": true, "transition_levels": [{"charges": "+1/0", "above_valence_band_eV": 1.42, "below_conduction_band_eV": 4.71}, {"charges": "0/-1", "above_valence_band_eV": 2.4, "below_conduction_band_eV": 3.73}, {"charges": "-1/-2", "above_valence_band_eV": 3.71, "below_conduction_band_eV": 2.42}], "formation_energy_with_fermi_level_at_valence_band_top_eV": {"+1": 1.18, "0": 2.6, "-1": 5.0, "-2": 8.71, "-3": 15.38}, "formation_energy_with_fermi_level_in_mid_gap_eV": 1.94, "growth_for_these_energies": {"favours_the_defect": "most", "chemical_potentials_from_elements_at_0_K_eV": {"Mn": -0.66, "Si": -1.6}, "in_equilibrium_with": ["N₂ gas at 1000 K and 1 bar", "solid MnSiN₂ from our own calculations"]}, "unpaired_electrons": {"+1": 2, "0": 3, "-1": 4, "-2": 5}, "capture_of_a_carrier": {"charge_before": -2, "captures": "hole", "zero_phonon_line_eV": 3.71, "relaxation_energy_eV": 0.8, "mean_phonon_energy_meV": 92, "huang_rhys_factor": 8.7, "classical_barrier_to_nonradiative_capture_eV": 2.63, "emission_peak_if_radiative_eV": 2.9, "emission_width_at_300_K_eV": 0.66}}, "bader_charges": {"method": "Bader's partition of r²SCAN's density in our DFT code, on VASP's structures and spins, in units of e. They are usually much smaller than formal charges.", "by_the_cell's_charge": {"+1": {"guest": 1.74, "atom_that_it_replaces": 3.21, "nearest_neighbours": [{"element": "N", "count": 4, "mean_charge": -1.9, "in_the_perfect_crystal": -2.41}]}, "0": {"guest": 1.69, "atom_that_it_replaces": 3.21, "nearest_neighbours": [{"element": "N", "count": 4, "mean_charge": -2.05, "in_the_perfect_crystal": -2.41}]}, "−1": {"guest": 1.58, "atom_that_it_replaces": 3.21, "nearest_neighbours": [{"element": "N", "count": 4, "mean_charge": -2.2, "in_the_perfect_crystal": -2.41}]}, "−2": {"guest": 1.36, "atom_that_it_replaces": 3.21, "nearest_neighbours": [{"element": "N", "count": 4, "mean_charge": -2.32, "in_the_perfect_crystal": -2.41}]}}}, "second_code": {"method": "Our DFT code repeated the stable states in r²SCAN as single points on VASP's structures and spins, with its own PAW files and its own energies of the elements. It then searched each for a lower electronic state, with the spin free and the atoms held. The structures, the band edges, any change in a larger supercell and any hydrogen-like estimate are taken from the first calculation, so those aren't checked.", "levels_above_valence_band": {"(+1/0)": {"VASP_eV": 1.42, "dft_eV": 1.44, "difference_as_percent_of_the_gap": 0.3}, "(0/−1)": {"VASP_eV": 2.4, "dft_eV": 2.41, "difference_as_percent_of_the_gap": 0.2}, "(−1/−2)": {"VASP_eV": 3.71, "dft_eV": 3.71, "difference_as_percent_of_the_gap": 0.1}}, "formation_energy_from_the_elements_in_mid_gap": {"VASP_eV": 2.95, "dft_eV": 2.87, "difference_as_percent": -2.6}, "search_by_charge": {"+1": "It found no state more than 0.05 eV lower.", "0": "It found no state more than 0.05 eV lower.", "−1": "It found no state more than 0.05 eV lower.", "−2": "It found no state more than 0.05 eV lower."}}}, "HSE06": {"method": {"name": "HSE06 supercell at one k-point, with the atoms relaxed from where r²SCAN left them after a search in PBEsol, and also from where the other hybrid did, and corrected for its size, with r²SCAN's changes of energy in a larger supercell of 168 atoms", "program": "Our DFT code, after the semilocal runs in VASP 6.6.1, with our own scripts for the search, the relaxations and the size correction", "known_error": "As it's run here, against 45 measured levels of 3d metals on a site (19 in Si or Ge), this method was 0.18 eV off on average, or 16% of the gap (101% at worst), where guessing mid-gap is 24% off. Any that it didn't find in the gap (7) count as at its edge. That missed our pass mark, since it often mistook the change from one guest to another. As it's run here, 30 levels of 3d metals were 0.18 eV from measured ones on average, or 21% of their mean depth. Any that it didn't find in the gap (5) count as at its edge. The tests of the method as it's run here weren't blind: the calculation, and our rules for which values count, were refined after results on those cases had been seen, though nothing was fitted to them."}, "values": {"host_band_gap_eV": 6.13, "stable_charges": [1, 0, -1, -2], "transition_levels": [{"charges": "+1/0", "above_valence_band_eV": 0.84, "below_conduction_band_eV": 5.29}, {"charges": "0/-1", "above_valence_band_eV": 1.86, "below_conduction_band_eV": 4.27}, {"charges": "-1/-2", "above_valence_band_eV": 3.31, "below_conduction_band_eV": 2.82}], "capture_of_a_carrier": {"charge_before": -2, "captures": "hole", "zero_phonon_line_eV": 3.31, "relaxation_energy_eV": 0.86, "mean_phonon_energy_meV": 95, "huang_rhys_factor": 9.0, "classical_barrier_to_nonradiative_capture_eV": 1.75, "emission_peak_if_radiative_eV": 2.45, "emission_width_at_300_K_eV": 0.69}}, "second_code": {"method": "For a random sample, VASP repeated this study in HSE06 with its own PAW files, from the same structures of r²SCAN's, which it relaxed. It shares the host's gap, the step from the supercell's k-point to the valence-band top, the permittivity and r²SCAN's changes in a larger supercell. It tried only the spins that r²SCAN had, and made no search for a lower state.", "levels_above_valence_band": {"(+1/0)": {"dft_eV": 0.84, "VASP_eV": 0.81, "difference_as_percent_of_the_gap": -0.6}, "(0/−1)": {"dft_eV": 1.86, "VASP_eV": 1.83, "difference_as_percent_of_the_gap": -0.5}, "(−1/−2)": {"dft_eV": 3.31, "VASP_eV": 3.28, "difference_as_percent_of_the_gap": -0.6}}, "formation_energy_from_the_elements_in_mid_gap": {"dft_eV": 2.61, "VASP_eV": 2.69, "difference_as_percent": 3.1}}}, "DD-RSH-CAM": {"method": {"name": "DD-RSH-CAM supercell at one k-point, with the atoms relaxed from where r²SCAN left them after a search in PBEsol, and corrected for its size, with r²SCAN's changes of energy in a larger supercell of 168 atoms", "program": "Our DFT code, after the semilocal runs in VASP 6.6.1, with our own scripts for the search, the relaxations and the size correction", "known_error": "As it's run here, against 42 measured levels of 3d metals on a site (19 in Si or Ge), this method was 0.23 eV off on average, or 19% of the gap (89% at worst), where guessing mid-gap is 24% off. Any that it didn't find in the gap (7) count as at its edge. That missed our pass mark, since it often mistook the change from one guest to another. It gave no value for 3 more. As it's run here, 27 levels of 3d metals were 0.44 eV from measured ones on average, or 51% of their mean depth. We count that as a miss. Any that it didn't find in the gap (7) count as at its edge. It gave no value for 3 more, which may be the harder ones. The tests of the method as it's run here weren't blind: the calculation, and our rules for which values count, were refined after results on those cases had been seen, though nothing was fitted to them."}, "values": {"host_band_gap_eV": 7.26, "stable_charges": null, "transition_levels": [{"charges": "+1/0", "above_valence_band_eV": null, "below_conduction_band_eV": null}, {"charges": "0/-1", "above_valence_band_eV": null, "below_conduction_band_eV": null}, {"charges": "-1/-2", "above_valence_band_eV": null, "below_conduction_band_eV": null}]}, "second_code": {"method": "For a random sample, VASP repeated this study in DD-RSH-CAM with its own PAW files, from the same structures of r²SCAN's, which it relaxed. It shares the host's gap, the step from the supercell's k-point to the valence-band top, the permittivity and r²SCAN's changes in a larger supercell. It tried only the spins that r²SCAN had, and made no search for a lower state.", "differences": "At a charge of +3 the state has 2 unpaired electrons in our DFT code, but 4 unpaired electrons in VASP."}}}, "agreement": "The functionals r²SCAN and HSE06 agree that this defect can turn positive (a donor level) or negative (an acceptor level), and that it is stable at a charge of +1, 0, −1 and −2. A level counts here however deep it is, and needn't dope the crystal. Further charges may be stable in r²SCAN. The defect has no settled list of charges in DD-RSH-CAM. Of the levels that can be compared, (+1/0) differs most: r²SCAN and HSE06 put it 23% and 14% of the way up their gaps, and differ by 9% of the gap. Levels that aren't settled in DD-RSH-CAM are left out of this comparison, and may differ more. These results aren't independent: the hybrids start from r²SCAN's structures and spins, or from each other's, and try no other charge, and r²SCAN takes HSE06's band edges. At a charge of +3 their spins differ, with a net moment of 0 μB in r²SCAN, 0 μB in HSE06 and 2 μB in DD-RSH-CAM.", "formation_energy_from_the_elements_in_mid_gap": {"about": "The guest comes from its element at 0 K, and any atom that it replaces returns to its own, so no compound limits their chemical potentials. The Fermi level is in the middle of HSE06's gap, and each method has its own lowest charge there. The elements have r²SCAN's structures and magnetic orders in each method, but for weak moments and moves worth under 0.05 eV, and any change that r²SCAN found in a larger supercell is added in each. Unless it's noted otherwise, the r²SCAN and rev-vdW-DF2 values are VASP's, shifted by our DFT code's difference from it on single points in r²SCAN. The HSE06 value comes from the same code and supercells as its levels, with no dispersion forces. The rev-vdW-DF2 value comes from single points in VASP on r²SCAN's structures and spins, at each charge within 0.5 eV of the lowest in r²SCAN. HSE06's and rev-vdW-DF2's formation energies haven't been checked against measurements. HSE06's value rests on elemental Mn, and a hybrid is poorly suited to a magnetic metal.", "r²SCAN": {"program": "VASP, shifted towards our DFT code", "charge": -1, "energy_eV": 2.87}, "HSE06": {"program": "our DFT code", "charge": -1, "energy_eV": 2.61, "by_charge_with_fermi_level_at_valence_band_top_eV": {"+1": 2.97, "0": 3.81, "−1": 5.67, "−2": 8.99}}, "rev-vdW-DF2": {"program": "VASP, shifted towards our DFT code", "charge": -1, "energy_eV": 3.24}, "agreement": {"on_the_sign": "they agree", "spread_eV": 0.63, "spread_as_percent_of_the_mean_size": 22}}, "explaining_quantities": {"about": "These are for the first supercell, and the charges that came out stable, except those whose energy is only an estimate. Each functional relaxes from the last one's structure, and stops once it's predicted to gain under 8 meV more (16 in r²SCAN, after its first step), so distances may be a few hundredths of an Å off its own minimum, or still the last one's. One k-point can split bonds that should be equal, by as much as 6% for a soft centre in a narrow gap, and so a splitting of that size doesn't show a real distortion. A guest's move off its site may be false too. Orbitals are Kohn–Sham ones at the supercell's one k-point, which misses the band edges, and count from that functional's own valence-band top with no correction for the cell's charge, so they aren't transition levels. The nearest atoms needn't all be bonded.", "host_band_edges_on_r²SCAN's_structure_with_the_mean_potentials_aligned": {"r²SCAN": {"valence_band_top_eV": 0.0, "conduction_band_bottom_eV": 5.33}, "HSE06": {"valence_band_top_eV": -0.71, "conduction_band_bottom_eV": 5.42}}, "host_static_permittivity_in_r²SCAN_principal_values": [7.6, 7.8, 7.8], "r²SCAN": {"moments_and_shares": "within VASP's atomic spheres", "nearest_atoms_of_the_replaced_atom_Å": {"N": [1.73, 1.74, 1.74, 1.75]}, "by_charge": {"+1": {"nearest_atoms_Å": {"N": [1.77, 1.79, 1.8, 1.83]}, "guest_off_its_site_Å": 0.12, "largest_move_of_a_host_atom_Å": 0.12, "the_cell's_moment_μB": 2, "moment_on_the_guest_μB": 1.93, "highest_filled_orbital": {"eV": -0.14, "percent_on_the_guest": 1}, "lowest_empty_orbital": {"eV": 1.15, "percent_on_the_guest": 62}}, "0": {"nearest_atoms_Å": {"N": [1.8, 1.84, 1.88, 1.89]}, "guest_off_its_site_Å": 0.13, "largest_move_of_a_host_atom_Å": 0.16, "the_cell's_moment_μB": 3, "moment_on_the_guest_μB": 2.79, "highest_filled_orbital": {"eV": 0.82, "percent_on_the_guest": 56}, "lowest_empty_orbital": {"eV": 1.63, "percent_on_the_guest": 63}}, "-1": {"nearest_atoms_Å": {"N": [1.87, 1.91, 1.91, 1.97]}, "guest_off_its_site_Å": 0.07, "largest_move_of_a_host_atom_Å": 0.25, "the_cell's_moment_μB": 4, "moment_on_the_guest_μB": 3.55, "highest_filled_orbital": {"eV": 1.41, "percent_on_the_guest": 61}, "lowest_empty_orbital": {"eV": 2.34, "percent_on_the_guest": 66}}, "-2": {"nearest_atoms_Å": {"N": [1.96, 1.99, 2.0, 2.02]}, "guest_off_its_site_Å": 0.12, "largest_move_of_a_host_atom_Å": 0.32, "the_cell's_moment_μB": 5, "moment_on_the_guest_μB": 4.28, "highest_filled_orbital": {"eV": 2.48, "percent_on_the_guest": 70}, "lowest_empty_orbital": {"eV": 5.53, "percent_on_the_guest": 76}}}}, "HSE06": {"moments_and_shares": "Hirshfeld's and Voronoi's, in our DFT code", "nearest_atoms_of_the_replaced_atom_Å": {"N": [1.73, 1.74, 1.74, 1.75]}, "by_charge": {"+1": {"nearest_atoms_Å": {"N": [1.75, 1.77, 1.78, 1.82]}, "guest_off_its_site_Å": 0.14, "largest_move_of_a_host_atom_Å": 0.12, "the_cell's_moment_μB": 2, "moment_on_the_guest_μB": 2.0, "highest_filled_orbital": {"eV": -0.16, "percent_on_the_guest": 0}, "lowest_empty_orbital": {"eV": 2.06, "percent_on_the_guest": 46}}, "0": {"nearest_atoms_Å": {"N": [1.77, 1.83, 1.88, 1.88]}, "guest_off_its_site_Å": 0.14, "largest_move_of_a_host_atom_Å": 0.14, "the_cell's_moment_μB": 3, "moment_on_the_guest_μB": 2.8, "highest_filled_orbital": {"eV": 0.33, "percent_on_the_guest": 29}, "lowest_empty_orbital": {"eV": 2.6, "percent_on_the_guest": 48}}, "-1": {"nearest_atoms_Å": {"N": [1.85, 1.9, 1.9, 1.97]}, "guest_off_its_site_Å": 0.08, "largest_move_of_a_host_atom_Å": 0.25, "the_cell's_moment_μB": 4, "moment_on_the_guest_μB": 3.55, "highest_filled_orbital": {"eV": 0.93, "percent_on_the_guest": 35}, "lowest_empty_orbital": {"eV": 3.47, "percent_on_the_guest": 54}}, "-2": {"nearest_atoms_Å": {"N": [1.95, 1.99, 2.0, 2.01]}, "guest_off_its_site_Å": 0.11, "largest_move_of_a_host_atom_Å": 0.32, "the_cell's_moment_μB": 5, "moment_on_the_guest_μB": 4.34, "highest_filled_orbital": {"eV": 2.04, "percent_on_the_guest": 48}, "lowest_empty_orbital": {"eV": 6.47, "percent_on_the_guest": 4}}}}, "DD-RSH-CAM": {"moments_and_shares": "Hirshfeld's and Voronoi's, in our DFT code", "nearest_atoms_of_the_replaced_atom_Å": {"N": [1.73, 1.74, 1.74, 1.75]}, "by_charge": {"+3": {"is_settled": false, "nearest_atoms_Å": {"N": [1.79, 1.8, 1.82, 1.87]}, "guest_off_its_site_Å": 0.2, "largest_move_of_a_host_atom_Å": 0.17, "the_cell's_moment_μB": 2, "moment_on_the_guest_μB": 2.95, "highest_filled_orbital": {"eV": -0.37, "percent_on_the_guest": 1}, "lowest_empty_orbital": {"eV": 2.19, "percent_on_the_guest": 2}}, "+1": {"is_settled": false, "nearest_atoms_Å": {"N": [1.79, 1.81, 1.82, 1.86]}, "guest_off_its_site_Å": 0.16, "largest_move_of_a_host_atom_Å": 0.13, "the_cell's_moment_μB": 2, "moment_on_the_guest_μB": 2.96, "highest_filled_orbital": {"eV": -0.15, "percent_on_the_guest": 0}, "lowest_empty_orbital": {"eV": 2.34, "percent_on_the_guest": 30}}, "0": {"is_settled": false, "nearest_atoms_Å": {"N": [1.78, 1.85, 1.89, 1.89]}, "guest_off_its_site_Å": 0.14, "largest_move_of_a_host_atom_Å": 0.15, "the_cell's_moment_μB": 3, "moment_on_the_guest_μB": 3.22, "highest_filled_orbital": {"eV": -0.03, "percent_on_the_guest": 5}, "lowest_empty_orbital": {"eV": 3.25, "percent_on_the_guest": 42}}, "-1": {"is_settled": false, "nearest_atoms_Å": {"N": [1.85, 1.91, 1.93, 2.0]}, "guest_off_its_site_Å": 0.1, "largest_move_of_a_host_atom_Å": 0.26, "the_cell's_moment_μB": 4, "moment_on_the_guest_μB": 3.74, "highest_filled_orbital": {"eV": 0.34, "percent_on_the_guest": 16}, "lowest_empty_orbital": {"eV": 4.61, "percent_on_the_guest": 54}}, "-2": {"is_settled": false, "nearest_atoms_Å": {"N": [1.97, 2.01, 2.02, 2.02]}, "guest_off_its_site_Å": 0.11, "largest_move_of_a_host_atom_Å": 0.34, "the_cell's_moment_μB": 5, "moment_on_the_guest_μB": 4.49, "highest_filled_orbital": {"eV": 1.44, "percent_on_the_guest": 31}, "lowest_empty_orbital": {"eV": 7.62, "percent_on_the_guest": 1}}}}}, "structure": {"host": {"relaxed_in": "r²SCAN", "relaxed_by": "our DFT code", "cell": {"a": 7.753, "c": 5.62}, "sites": [["Si", "6c", 0.082, 0.5124, 0], ["Si", "6c", 0.0863, 0.8328, 0.2922], ["N", "2a", 0, 0, 0.2929], ["N", "2b", "1/3", "2/3", 0.9444], ["N", "6c", 0.0034, 0.6852, 0.0387], ["N", "6c", 0.0456, 0.3902, 0.2727]], "starting_structure": "a calculated one from the Materials Project"}, "defect_in_r²SCAN": {"supercell_vectors_Å": [[3.876, -6.714, 5.62], [-7.753, 0.0, 5.62], [-3.876, -6.714, -5.62]], "the_16_nearest_atoms_from_the_guest_by_charge_Å": {"+1": [["N", 1.29, 1.17, -0.31], ["N", 0.08, -0.77, 1.62], ["N", -0.46, -1.11, -1.33], ["N", -1.35, 1.21, 0.23], ["N", 2.34, -1.21, 0.19], ["Si", 1.57, -1.71, 1.67], ["Si", 2.85, 0.45, 0.01], ["Si", 1.01, 2.87, 0.03], ["Si", -2.31, 1.61, -1.18], ["Si", -1.3, 2.21, 1.67], ["Si", -1.08, -0.49, -2.85], ["Si", -1.1, -0.49, 2.87], ["Si", -0.39, -2.86, -1.17], ["N", -1.42, 1.19, -2.6], ["N", 0.21, 3.03, 1.55], ["N", -1.42, 1.2, 3.05]], "0": [["N", 1.31, 1.2, -0.28], ["N", -0.48, -1.21, -1.3], ["N", -1.36, 1.28, 0.27], ["N", 0.04, -0.9, 1.66], ["N", 2.36, -1.24, 0.25], ["Si", 2.83, 0.43, 0.05], ["Si", 1.53, -1.73, 1.71], ["Si", -2.31, 1.61, -1.11], ["Si", -1.08, -0.54, -2.78], ["Si", 1.01, 2.85, 0.08], ["Si", -1.31, 2.2, 1.71], ["N", -1.42, 1.15, -2.54], ["Si", -1.09, -0.53, 2.88], ["Si", -0.41, -2.91, -1.12], ["N", 0.2, 3.03, 1.6], ["Si", 2.53, -2.29, -1.12]], "-1": [["N", 1.4, 1.18, -0.39], ["N", -1.36, 1.32, 0.28], ["N", -0.32, -1.24, -1.42], ["N", 0.13, -0.91, 1.74], ["N", 2.47, -1.26, 0.26], ["Si", 2.88, 0.43, 0.03], ["Si", 1.6, -1.72, 1.72], ["Si", -2.24, 1.62, -1.12], ["Si", 1.09, 2.79, 0.04], ["Si", -0.98, -0.54, -2.8], ["Si", -1.25, 2.21, 1.7], ["Si", -0.99, -0.52, 2.9], ["N", -1.36, 1.15, -2.55], ["Si", -0.32, -2.9, -1.17], ["N", 0.28, 3.02, 1.58], ["N", -1.35, 1.18, 3.09]], "-2": [["N", -0.26, -1.22, -1.51], ["N", -1.4, 1.39, 0.26], ["N", 0.27, -0.86, 1.79], ["N", 1.54, 1.24, -0.4], ["N", 2.62, -1.22, 0.25], ["Si", 1.71, -1.66, 1.69], ["Si", -2.18, 1.69, -1.15], ["Si", 2.97, 0.48, 0.0], ["Si", -0.91, -0.49, -2.84], ["Si", -1.18, 2.26, 1.64], ["Si", -0.89, -0.45, 2.87], ["Si", 1.2, 2.81, 0.01], ["Si", -0.24, -2.84, -1.23], ["N", -1.3, 1.21, -2.59], ["N", 0.35, 3.07, 1.53], ["N", -1.26, 1.25, 3.06]]}}}, "notes": {"on all the methods": ["Charges from +3 to −3 were calculated, in a supercell of 84 atoms whose images lie 9.6 Å apart. There, at one mean-value k-point, away from Γ, VASP relaxed 143 defect structures with PBEsol, and then, with r²SCAN, the best at each charge that the defect held. A relaxation stops, often at its first step in the second functional, once it is predicted to gain under 4 meV more in the first or 8 meV in the second (16 after its first step), and that gain is counted. One that runs out of steps may have up to 50 meV left. The size correction (after Kumagai and Oba) uses a static permittivity of 7.6 to 7.8 by axis. Of the structures in PBEsol, 16 began from random distortions on the reported site, at charges of +1, 0, −1 and −2. Where PBEsol left other forms near the best there, the lowest few were relaxed in r²SCAN too. Last, two in PBEsol began from the best structure of a nearby charge, which led to a lower state at a charge of −3. That stage, with its finds carried to nearby charges, lowered the first supercell's own state by 0.09 eV at −3. Each of two sites of Si had its own search through the charges. The numbers here are for the site Si1, on which the defect costs least in r²SCAN, to within 0.05 eV, at a charge of 0.", "The levels on the other site are only for information, and are from r²SCAN's energies in the first supercell, counted from HSE06's valence-band top. On Si2 it costs 0.23 eV more in mid-gap, and has (+1/0) at 1.39 eV; (0/−1) at 2.31 eV; (−1/−2) at 3.40 eV.", "Only the nearest neighbours are listed, so longer bonds may be left out.", "An element's sites are numbered in the order in which the structure lists them.", "Every value leaves out spin–orbit coupling, which in r²SCAN hardly changes the host's gap.", "The host was relaxed with its symmetry kept. On a coarser k-mesh that both codes took, VASP's gap with the supercell's PAW files differs from our DFT code's in HSE06 by +0.006 eV (+0.1%), and in DD-RSH-CAM by +0.043 eV (+0.6%). The conduction-band bottom is set by our DFT code's gap, so depths below it from VASP's cells would change by as much against VASP's own.", "DD-RSH-CAM's share of exact exchange comes from the electronic permittivity in r²SCAN, and wasn't made self-consistent. Fitted to the screening in the random-phase approximation on r²SCAN's bands, its inverse range is 1.46 Å⁻¹.", "The search can still miss a lower structure. In 91 settled defects of a random sample, twelve further random starting structures at each charge that they held lowered the least energy at some Fermi level by over 0.1 eV in 11, in r²SCAN's first supercell. The median of those falls was 0.4 eV (17% of the gap), and the largest 1.9 eV. Counting unstable charges too, 27 of 424 states fell by over 0.1 eV. This record's values include no such further random structures.", "At a charge of −3, the search's last stage replaced its earlier state, for a gain of under 0.5 eV. That earlier state could still be the lower in a larger supercell or a hybrid.", "To scale any error here, 0.1 eV is 1.6% of this crystal's gap in HSE06. The tests and other runs of ours that the methods' notes cite mostly used earlier builds of the programs."], "on r²SCAN": ["Aligned by the mean electrostatic potential, HSE06's valence-band top lies 0.71 eV below r²SCAN's, and its conduction-band bottom 0.09 eV above r²SCAN's, whose gap is 5.33 eV with the supercell's settings. Unless it is said below, a deep level stays put while those edges move, so its depth changes by that edge's shift.", "With r²SCAN, VASP also relaxed the states that are stable or nearly so in a larger supercell, of 168 atoms whose images lie 13.4 Å apart, and corrected them likewise. That changed their energies by −0.01 eV at +1, −0.01 eV at 0, −0.03 eV at −1 and −0.06 eV at −2. The results include those changes, while the structures and the relaxation that follows a capture are the first cell's. Any other charge takes the change of the nearest one that was repeated. Counting from the valence-band top, the first cell alone gave (+1/0) at 1.43 eV; (0/−1) at 2.41 eV; (−1/−2) at 3.74 eV.", "At a charge of +1, with two unpaired electrons and 89% of the atoms' spin on one Mn, it has 4 N at 1.77 to 1.83 Å, where Si had 4 N at 1.74 Å. At a charge of 0, with three unpaired electrons and 93% of the atoms' spin on one Mn, it has 4 N at 1.80 to 1.89 Å, where Si had 4 N at 1.74 Å. At a charge of −1, with four unpaired electrons and 94% of the atoms' spin on one Mn, it has 4 N at 1.87 to 1.97 Å, where Si had 4 N at 1.74 Å. At a charge of −2, with five unpaired electrons and 95% of the atoms' spin on one Mn, it has 4 N at 1.96 to 2.02 Å, where Si had 4 N at 1.74 Å.", "At a charge of −2 the defect can capture a hole from the valence-band top, which frees 3.71 eV. The atoms then move, by 1.4 amu^½ Å in mass-weighted distance, and give 0.80 eV to phonons, so the emission peaks at 2.90 eV. Of that relaxation, 0.25 eV is the correction for the cell's size, mostly for the ions' polarisation beyond it. The motion and its forces are only those within the cell. By the forces that set off that motion, the phonons' mean energy is 92 meV, and so the Huang–Rhys factor is 8.7. That makes the band 0.64 eV wide at half its height in the cold, and 0.66 eV at 300 K. The two states' parabolas cross 2.6 eV up, which is the classical barrier to capture without light. Any error in HSE06's gap passes into these energies. Stiff modes rule the phonons' mean energy, so the Huang–Rhys factor is a lower bound. This isn't the light of a transition within Mn's own d or f shells, which wasn't calculated. The hole is taken from its band's edge, though by this method it first traps itself in this crystal, by perhaps 0.29 eV, which would lower the zero-phonon line by as much. In our tests of an earlier version of this method in GaN, emission peaks were 0.15 to 0.9 eV too low, or 4 to 26% of its gap.", "Where Mn has a partly filled d or f shell, its levels are less sure, since r²SCAN misplaces such a shell. At a charge of +3 a state with four unpaired electrons lay lowest in PBEsol, but had some of its charge in a band. So the one that was kept, with no unpaired electrons, may be an excited state, and that charge more stable than it seems.", "No formation energy is given at a charge of +3, where the spin that lay lowest in PBEsol had some of its charge in a band, so that the one that was kept may be an excited state.", "N₂ is taken as no richer than at 1000 K and 1 bar, and all else is at 0 K. With the Fermi level less than 1.78 eV below the conduction-band bottom its energy is below zero, so it would form until it had pushed the Fermi level back.", "The size correction reaches 2.4 eV in the first supercell, so the energy at a charge of −3 is less sure. HSE06 often makes so wide a gap too narrow, by a few tenths of an eV or, in the widest, by over 2 eV, so levels may lie further from one edge or both than is given, and one just inside the true gap may be missed. The edges' error also passes into the formation energies of charged states, and of those with a shallow or localised carrier.", "The chemical potentials rest on energies at 0 K in r²SCAN, by our DFT code, of the elements, the host and any competing phases, each relaxed within its symmetry and searched for lower magnetic states in small cells. Those phases were picked from lists of known and predicted crystals by earlier calculations and learned potentials' estimates, so one may have been missed. Unmeasured cells that seem to be only the host with a little of the guest weren't counted."], "on HSE06": ["Our DFT code then relaxed the perfect cell and eight of the defect's structures in HSE06, on the same lattice. The perfect cell's atoms moved by up to 0.01 Å, which gained 0.01 eV, and the defect's structures were given the same moves beforehand. The valence-band top and the gap of 6.13 eV are HSE06's by our DFT code for the crystal's own cell, whose atoms were relaxed likewise, but on a k-mesh and with its symmetry kept. That hardly changed the gap.", "At each structure's end our DFT code searched for a lower electronic state, with the net spin free. The atoms were held in that search, so it can miss a state that is lower only once they have moved. At a charge of +3 it found a state 1.11 eV lower, with a net moment of 0.0 μB, which isn't counted, since a carrier is in a band or a wide orbital there, which gains too much by exchange with itself in so small a cell.", "At a charge of +3 the defect was also relaxed from the structure and spin that it has in DD-RSH-CAM, which gave no clearly lower state that it holds tightly.", "With r²SCAN, VASP also relaxed the states that are stable or nearly so in a larger supercell, of 168 atoms whose images lie 13.4 Å apart, and corrected them likewise. That changed their energies by −0.01 eV at +1, −0.01 eV at 0, −0.03 eV at −1 and −0.06 eV at −2. HSE06 wasn't run in that cell, and its energies at those charges are given the same changes. Any other charge takes the change of the nearest one that was repeated.", "As the Fermi level rises through the gap, the defect's charge goes from +1 to 0, then −1, then −2. (+1/0) lies 0.84 eV above the valence-band top and 5.29 eV below the conduction-band bottom. (0/−1) lies 1.86 eV above the valence-band top and 4.27 eV below the conduction-band bottom. (−1/−2) lies 3.31 eV above the valence-band top and 2.82 eV below the conduction-band bottom.", "Counting from the valence-band top, the study from r²SCAN's energies, in the same gap, has (+1/0) at 1.42 eV; (0/−1) at 2.40 eV; (−1/−2) at 3.71 eV.", "At a charge of +1, with two unpaired electrons and 87% of the atoms' spin on one Mn, it has 4 N at 1.75 to 1.82 Å, where Si had 4 N at 1.74 Å. At a charge of 0, with three unpaired electrons and 89% of the atoms' spin on one Mn, it has 4 N at 1.77 to 1.88 Å, where Si had 4 N at 1.74 Å. At a charge of −1, with four unpaired electrons and 88% of the atoms' spin on one Mn, it has 4 N at 1.85 to 1.97 Å, where Si had 4 N at 1.74 Å. At a charge of −2, with five unpaired electrons and 87% of the atoms' spin on one Mn, it has 4 N at 1.95 to 2.01 Å, where Si had 4 N at 1.74 Å.", "The defect's own relaxation in HSE06 gained 0.05 eV at +3, 0.02 eV at +1, 0.01 eV at 0, 0.01 eV at −1, 0.00 eV at −2 and 0.01 eV at −3.", "At a charge of −2 the defect can capture a hole from the valence-band top, which frees 3.31 eV. The atoms then move, by 1.3 amu^½ Å in mass-weighted distance, and give 0.86 eV to phonons, so the emission peaks at 2.45 eV. Of that relaxation, 0.24 eV is the correction for the cell's size, mostly for the ions' polarisation beyond it. The motion and its forces are only those within the cell. By the forces that set off that motion, the phonons' mean energy is 95 meV, and so the Huang–Rhys factor is 9.0. That makes the band 0.67 eV wide at half its height in the cold, and 0.69 eV at 300 K. The two states' parabolas cross 1.8 eV up, which is the classical barrier to capture without light. Any error in HSE06's gap passes into these energies. Stiff modes rule the phonons' mean energy, so the Huang–Rhys factor is a lower bound. This isn't the light of a transition within Mn's own d or f shells, which wasn't calculated. This hybrid's light, as it's calculated here, wasn't checked against measurement.", "Where Mn has a partly filled d or f shell, its levels are less sure, since its starting structures and spins come from semilocal functionals, and a hybrid too can misplace such a shell.", "HSE06 often makes so wide a gap too narrow, by a few tenths of an eV or, in the widest, by over 2 eV, so levels may lie further from one edge or both than is given, and one just inside the true gap may be missed."], "on DD-RSH-CAM": ["Our DFT code then relaxed the perfect cell and seven of the defect's structures in DD-RSH-CAM, on the same lattice. The perfect cell's atoms moved by up to 0.02 Å, which gained 0.04 eV, and the defect's structures were given the same moves beforehand. The valence-band top and the gap of 7.26 eV are DD-RSH-CAM's by our DFT code for the crystal's own cell, whose atoms were relaxed likewise, but on a k-mesh and with its symmetry kept. That widened the gap by 0.02 eV. DD-RSH-CAM's share of exact exchange falls from 100% at short range to 25% at long range, which is the inverse of the crystal's electronic permittivity, and is half way between at 0.3 Å.", "At a charge of +3 the last holes include some on the host's atoms, up to 5.3 Å from the guest. Their level of 0.06 eV is hardly deeper, if at all, than that of a hole in the perfect crystal, which we estimate at 0.53 eV. So that charge isn't counted. Whether a charge more positive than +1 is stable isn't known.", "At each structure's end our DFT code searched for a lower electronic state, with the net spin free. The atoms were held in that search, so it can miss a state that is lower only once they have moved. At a charge of +3 the state that counts is that search's, with two unpaired electrons, and lies 2.89 eV below the state with no net spin from which the search began, which is part of its gain on relaxing.", "With r²SCAN, VASP also relaxed the states that are stable or nearly so in a larger supercell, of 168 atoms whose images lie 13.4 Å apart, and corrected them likewise. That changed their energies by −0.01 eV at +1, −0.01 eV at 0, −0.03 eV at −1 and −0.06 eV at −2. DD-RSH-CAM wasn't run in that cell, and its energies at those charges are given the same changes. Any other charge takes the change of the nearest one that was repeated.", "As the Fermi level rises through the gap, the defect's charge seems to go from +3 to +1, then 0, then −1, then −2. (+3/+1) isn't settled: at a charge of +2, a further electron may well be held like the one before it, but this method can't show by how much. Whatever that state's energy, the charges +3 and +1 cross 0.06 eV above the valence-band top and 7.20 eV below the conduction-band bottom. The charge of +1 may not be stable at all, since the state at a charge of +2 may lie lower. (+1/0) isn't settled, and came out 0.72 eV above the valence-band top and 6.54 eV below the conduction-band bottom. (0/−1) isn't settled, and came out 1.72 eV above the valence-band top and 5.54 eV below the conduction-band bottom. (−1/−2) isn't settled, and came out 3.49 eV above the valence-band top and 3.77 eV below the conduction-band bottom.", "Counting from the valence-band top, the study from r²SCAN's energies, in HSE06's gap of 6.1 eV, has (+1/0) at 1.42 eV; (0/−1) at 2.40 eV; (−1/−2) at 3.71 eV. That puts (+1/0) 4.71 eV, (0/−1) 3.73 eV and (−1/−2) 2.42 eV below HSE06's conduction-band bottom.", "At a charge of +3, with two unpaired electrons and 51% of the atoms' spin on one Mn, it has 4 N at 1.79 to 1.87 Å, where Si had 4 N at 1.74 Å. At a charge of +1, with two unpaired electrons and 75% of the atoms' spin on one Mn, it has 4 N at 1.79 to 1.86 Å, where Si had 4 N at 1.74 Å. At a charge of 0, with three unpaired electrons and 90% of the atoms' spin on one Mn, it has 4 N at 1.78 to 1.89 Å, where Si had 4 N at 1.74 Å. At a charge of −1, with four unpaired electrons and 92% of the atoms' spin on one Mn, it has 4 N at 1.85 to 2.00 Å, where Si had 4 N at 1.74 Å. At a charge of −2, with five unpaired electrons and 90% of the atoms' spin on one Mn, it has 4 N at 1.97 to 2.02 Å, where Si had 4 N at 1.74 Å.", "The defect's own relaxation in DD-RSH-CAM gained 3.23 eV at +3, 0.04 eV at +1, 0.02 eV at 0, 0.03 eV at −1, 0.02 eV at −2 and 0.09 eV at −3.", "The following capture's numbers are only for information, and aren't settled, since its level isn't. At a charge of −1 the defect can capture an electron from the conduction-band bottom, which frees 3.77 eV. The atoms then move, by 1.4 amu^½ Å in mass-weighted distance, and give 0.95 eV to phonons, so the emission peaks at 2.82 eV. Of that relaxation, 0.24 eV is the correction for the cell's size, mostly for the ions' polarisation beyond it. The motion and its forces are only those within the cell. By the forces that set off that motion, the phonons' mean energy is 104 meV, and so the Huang–Rhys factor is 9.1. That makes the band 0.74 eV wide at half its height in the cold, and 0.75 eV at 300 K. The two states' parabolas cross 2.1 eV up, which is the classical barrier to capture without light. Any error in DD-RSH-CAM's gap passes into these energies.", "Where Mn has a partly filled d or f shell, its levels are less sure, since its starting structures and spins come from semilocal functionals, and a hybrid too can misplace such a shell.", "The search can miss holes that are trapped on separate anions, and the hybrid was given a further start for them only where its notes say so, on one choice of atoms. So a state with several holes may lie lower than any here, by some tenths of an eV or more, which would move or add levels on the valence band's side."]}, "run_times": ["HSE06 single point, with a search for lower states, in our DFT code (84 atoms): 182 s on 8 vCPUs (AMD EPYC).", "HSE06 relaxation, with a search for lower states, in our DFT code, 2 runs (84 atoms): 106 to 668 s each on 8 vCPUs (AMD EPYC, Intel Xeon).", "HSE06 band edges of the host in our DFT code (28 atoms): 16 s on 16 vCPUs (AMD EPYC).", "HSE06 relaxation of the host's own cell in our DFT code (28 atoms): 45 s on 8 vCPUs (AMD EPYC).", "HSE06 band edges of the host in our DFT code (28 atoms): 135 s on 8 vCPUs (Intel Xeon).", "HSE06 relaxation, with a search for lower states, in our DFT code (84 atoms): 20 s on one H100.", "HSE06 relaxation, with a search for lower states, in our DFT code, 6 runs (84 atoms): 19 to 49 s each on one H200.", "DD-RSH-CAM single point, with a search for lower states, in our DFT code (84 atoms): 237 s on 8 vCPUs (AMD EPYC).", "DD-RSH-CAM relaxation, with a search for lower states, in our DFT code, 2 runs (84 atoms): 117 to 946 s each on 8 vCPUs (AMD EPYC).", "DD-RSH-CAM band edges of the host in our DFT code (28 atoms): 34 s on 16 vCPUs (AMD EPYC).", "DD-RSH-CAM relaxation of the host's own cell in our DFT code (28 atoms): 90 s on 8 vCPUs (AMD EPYC).", "DD-RSH-CAM band edges of the host in our DFT code (28 atoms): 92 s on 8 vCPUs (AMD EPYC).", "DD-RSH-CAM relaxation, with a search for lower states, in our DFT code, 5 runs (84 atoms): 39 to 64 s each on one H200.", "DD-RSH-CAM relaxation, with a search for lower states, in our DFT code (84 atoms): 61 s on one H100.", "HSE06 single point, with a search for lower states, in our DFT code (84 atoms): 14 s on one H200.", "DD-RSH-CAM single point, with a search for lower states, in our DFT code (84 atoms): 23 s on one H200.", "HSE06 single point of a reference in our DFT code, 2 runs (2 to 29 atoms): 13 to 1,140 s each on 8 vCPUs (AMD EPYC).", "r²SCAN single point, with a search for lower states, in our DFT code, 5 runs (84 atoms): 33 to 78 s each on 8 vCPUs (AMD EPYC).", "r²SCAN single point of a reference in our DFT code, 2 runs (2 to 29 atoms): 3 to 81 s each on 8 vCPUs (AMD EPYC)."]}